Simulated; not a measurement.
{"formula": "Zr5Si3", "space_group": "P6_3/mcm", "property": "dilute substitutional solute", "of": {"solute": "Sb"}, "method": {"name": "r²SCAN supercell, relaxed in a fixed cell and corrected for its strain", "program": "dft", "known_error": "In pure non-magnetic metals, plain r²SCAN missed 22 measured heats of solution by 0.13 eV on average and up to 0.5, 32 changes of volume by 0.6 Å³ and up to 3.8, with transition metals' the worst, and 18 bindings with a vacancy by 0.07 eV and up to 0.2, and all three heats at saturation were 0.3 to 0.7 eV too high; no compound was checked."}, "notes": ["One atom of Sb took the place of one of Si or Zr in a supercell of 48 atoms that repeats every 9.7 Å, and the atoms were relaxed in the fixed cell. Each of three unlike sites was calculated.", "An element's sites are numbered in the order in which the structure lists them."], "structure": {"cell": {"a": 7.998, "c": 5.572}, "sites": [["Zr", "4d", "1/3", "2/3", 0], ["Zr", "6g", 0.2544, 0, 0.25], ["Si", "6g", 0.6114, 0, 0.25]], "relaxed_in": "r²SCAN", "starting_structure": "a measured one from the Crystallography Open Database"}, "values": {"replaces": "Si", "heat_of_solution_from_its_element_eV": -1.5, "chemical_potential_of_the_replaced_atom_for_that_heat_from_its_element_eV": -1.84, "heat_of_solution_at_saturation_eV": 0.38, "change_of_volume_Å3_per_solute_atom": 8.6}, "ground_state": {"method": "r²SCAN", "program": "dft", "energy_above_hull_meV_per_atom": 22, "magnetic_order": "none"}, "notes_on_the_results": {"notes": ["Its heat of solution on Si is −1.50 eV, counted from rhombohedral Sb (space group R-3m), so dissolving it gives off heat. By these energies the host lies above a mixture of other phases, and so can't grow in equilibrium. The conditions that those would set stand in for its growth, with a chemical potential, counted from the element at 0 K, of −1.84 eV for Si. The heat would be 2.36 eV on Zr1 and 2.54 eV on Zr2. At saturation the heat on Si is 0.38 eV, with chemical potentials, counted from the elements at 0 K, of −1.88 eV for Sb and −1.84 eV for Si, in equilibrium with solid Zr₃Si₂ from the Materials Project, solid Zr₂Si from the Materials Project and solid Zr₅Si₂Sb from Alexandria. That heat depends on how stable solid Zr₅Si₂Sb really is, for which only a predicted structure was used. The higher the heat at saturation, the less dissolves. The host lies 22 meV per atom above its competing phases of other formulas, and is taken as level with them for the chemical potentials, which is a convention: setting them by the host and some of those phases could move a heat by many times that much.", "With the Sb on Si, relaxing moves the nearest atoms: 9 Zr by 0.08 Å outwards on average. The Sb stays on the site, and as nearest neighbours has 9 Zr at 2.83 to 3.07 Å and 2 Si at 3.30 Å. By the cell's stress and the host's bulk modulus, each atom of Sb would swell the crystal by 8.6 Å³, or 44% of a mean atom's volume. For the fixed cell's strain, 0.02 eV has been taken off its energy there. This state has no moments, and no run started with one on the solute.", "On Zr1 the Sb would change the volume by +2.8 Å³, and has 8 Zr at 2.70 to 3.34 Å and 6 Si at 2.95 Å. On Zr2 it would change the volume by +1.4 Å³, and has 5 Si at 2.81 to 3.38 Å and 2 Zr at 3.28 Å.", "No site between the atoms was calculated. Each cell was relaxed again after the Sb had been pushed 0.3 Å off its place, so that no symmetry could hold it. That gained no more than 0.02 eV. A lower form may still have been missed. Zero-point motion and the entropy of vibrations are left out."]}, "run_times": {"this_property": ["Choice of a supercell: 3 s on 16 vCPUs (AMD EPYC).", "r²SCAN single point (16 atoms, 588 k-points): 13 s on 16 vCPUs (AMD EPYC).", "r²SCAN single point, 8 runs: from 13 s (16 atoms, 588 k-points) to 2.0 min (48 atoms, 196 k-points) on 16 vCPUs (AMD EPYC), summing to 7.4 min.", "r²SCAN relaxation in a fixed cell, 9 runs (48 atoms, 3×3×3 k-mesh): from 16 s to 59 s (both of those: 5 steps) on 16 vCPUs (AMD EPYC), summing to 5.5 min.", "Together these used 3.5 vCPU-hours.", "Its runs, timed or not, include those on the perfect crystal, but not any shared ones behind its elements' energies and its competing phases."]}}